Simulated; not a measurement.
{"material": "amorphous Si₆₃Ti₂₅B₁₂ oxide", "nominal_atomic_percent": {"B": 4.08, "O": 65.99, "Si": 21.43, "Ti": 8.5}, "how_its_cells_were_made": "The learned potential PET-MAD-S 1.6 cooled 6 melts of about 100 atoms (starting temperature 4200 to 4500 K) at 110 to 120 K/ps, with its pressure corrected to DFT's, to 45% of their starting temperature, and then to 300 K in a few ps. VASP, in r²SCAN+rVV10 without spin, then relaxed each glass's atoms and volume at 0 K. Springs kept the hot anions from pairing. So fast a quench leaves more disorder than a real glass has, and the composition may really crystallise or unmix.", "cell": "Number 4 of 6. One cell's values scatter about the glass's.", "atoms_in_the_cell": {"B": 4, "O": 66, "Si": 22, "Ti": 8}, "structure": {"method": "A learned potential's quench, last relaxed in r²SCAN+rVV10 by our DFT code.", "cubic_cell_side_angstrom": 11.523, "positions_angstrom": {"B": [[1.71, 8.87, 1.57], [9.19, 3.04, 7.1], [2.02, 0.61, 10.6], [6.98, 0.54, 10.79]], "O": [[4.77, 0.87, 6.64], [2.59, 5.89, 0.01], [6.68, 9.54, 5.29], [0.1, 9.96, 8.23], [6.43, 7.16, 3.31], [9.56, 6.36, 5.9], [10.83, 10.3, 3.49], [6.78, 0.61, 4.99], [0.99, 0.47, 9.73], [9.49, 3.96, 1.33], [3.06, 4.3, 4.2], [8.51, 3.85, 6.22], [3.76, 7.62, 9.82], [8.67, 1.83, 7.5], [7.05, 10.06, 2.38], [4.34, 11.39, 4.21], [1.08, 5.91, 5.53], [11.43, 4.58, 3.2], [10.42, 3.42, 7.53], [7.34, 11.12, 7.36], [0.69, 3.02, 5.3], [2.42, 6.97, 7.62], [4.88, 2.43, 4.53], [0.15, 0.96, 7.31], [5.59, 4.72, 3.56], [1.38, 4.53, 7.7], [0.35, 8.75, 1.57], [3.84, 5.16, 8.95], [10.18, 8.64, 10.02], [5.04, 6.87, 7.5], [5.68, 0.81, 11.15], [0.36, 6.05, 10.11], [4.77, 7.38, 0.6], [1.94, 0.77, 2.77], [9.47, 9.76, 1.3], [1.88, 1.29, 0.24], [2.37, 8.48, 0.43], [8.87, 8.55, 3.88], [8.96, 6.03, 9.0], [2.37, 9.42, 2.63], [0.44, 4.62, 0.74], [6.62, 4.8, 8.28], [2.42, 11.15, 7.72], [7.03, 6.07, 6.07], [4.05, 11.07, 1.23], [2.4, 2.3, 7.51], [4.13, 2.32, 9.2], [10.88, 8.63, 5.52], [7.79, 11.31, 0.07], [7.77, 4.51, 10.73], [9.4, 8.6, 7.57], [7.41, 8.66, 0.23], [7.28, 5.39, 1.57], [4.9, 4.53, 6.16], [8.19, 5.19, 3.97], [11.48, 2.32, 1.87], [6.6, 6.82, 9.9], [3.27, 0.07, 10.26], [9.38, 11.0, 8.89], [0.03, 11.32, 1.19], [11.39, 6.91, 7.6], [9.06, 10.71, 5.38], [5.19, 9.83, 10.62], [1.79, 3.73, 10.26], [7.41, 1.04, 9.61], [9.43, 6.3, 0.15]], "Si": [[3.76, 6.7, 8.47], [0.9, 11.36, 8.21], [10.91, 10.02, 1.9], [5.86, 5.53, 7.03], [4.55, 11.19, 11.23], [4.6, 4.02, 4.62], [7.48, 10.88, 5.77], [3.32, 7.31, 11.39], [7.47, 5.52, 9.48], [11.04, 3.87, 1.8], [1.29, 5.08, 11.01], [0.92, 1.09, 1.53], [1.18, 6.05, 7.15], [7.92, 10.0, 1.0], [10.28, 7.6, 6.63], [9.93, 9.57, 4.6], [6.86, 5.61, 3.11], [8.25, 0.52, 8.34], [5.19, 0.95, 5.07], [8.5, 5.02, 0.59], [8.39, 5.33, 5.57], [10.11, 9.58, 8.7]], "Ti": [[3.23, 11.03, 2.82], [5.91, 8.15, 10.94], [0.53, 2.75, 7.05], [2.92, 3.62, 8.86], [3.63, 0.99, 8.0], [7.1, 8.78, 3.7], [10.2, 6.81, 10.11], [1.25, 4.49, 4.43]]}}, "density": {"method": "The volume that VASP's r²SCAN+rVV10 gave after the learned potential's quench.", "known_error": "It was 4% from the measured density (root mean square) in 45 oxide glasses and dense films.", "g_per_cm3": 2.28}, "thermal_conductivity": {"method": "Calculated by the harmonic theory of Allen and Feldman, in r²SCAN+rVV10 without spin, by our plane-wave PAW DFT code. That relaxed the cell's atoms again at its volume, to 0.003 eV/Å, and found its force constants by perturbation theory, at 500 eV and Γ. They were interpolated to 4×4×4 wavevectors, with the long-ranged forces of the Born charges. A mode's diffusivity sums its couplings to the others by the heat flux, and we gave that sum's delta function a Gaussian's standard deviation of 1.5 meV, which is four spacings of the lower half of the modes. The modes have Bose–Einstein statistics, and the structure is frozen at every temperature. Anharmonicity, the long free paths of sound waves, any electrons' heat and a film's interfaces are left out.", "known_error": "It usually reads low, and it failed its check on films. For about 55 bulk oxide glasses at room temperature, it gave a median 0.8 of the measured value, and 0.65 to 1.1 for eight in ten. About a quarter of those were measured as diffusivities, which we multiplied by our own heat capacities. For 19 oxide and nitride films the median was 0.8 too, but that range was 0.5 to 1.6, and it predicted the changes between one laboratory's films no better than assuming none. In–Zn and In–Ga–Zn oxides read 0.45 to 0.75, and no oxide of Hf or Zr could be checked. Other temperatures are nearly unchecked, and the cold values can be much lower still, as Si₃N₄'s was at 100 K.", "at_300_k_w_per_m_k": 0.739, "along_x_y_and_z_at_300_k_w_per_m_k": [0.825, 0.669, 0.723], "by_temperature_w_per_m_k": {"100 K": 0.394, "150 K": 0.526, "200 K": 0.618, "250 K": 0.686, "300 K": 0.739, "400 K": 0.813, "500 K": 0.86, "600 K": 0.891}}, "dielectric_response": {"method": "Perturbation theory in r²SCAN+rVV10 by our DFT code, on a shifted 2×2×2 mesh, with the ions' part from the harmonic modes at Γ. One soft mode can dominate that part in a cell.", "known_error": "These weren't themselves checked against measurements. In 356 oxide cells both constants were a median 2% above those of a method in VASP, whose static constant erred by about 25% against measured oxides. That one was 1.6 to 1.8 times too high for five of nine films with much La or Zr, and only 0.4 to 0.6 of the four highest measured constants, those of Nb₂O₅, SrTa₂O₆, LaLuO₃ and a bismuth borate.", "electronic_dielectric_constant": 2.43, "static_dielectric_constant": 4.61, "mean_born_charges_e": {"B": 2.35, "O": -1.72, "Si": 3.43, "Ti": 3.62}}, "run_times": ["r²SCAN+rVV10 relaxation, perturbation theory with a field and Allen–Feldman sums in our DFT code (100 atoms): 428 s on 16 vCPUs (AMD EPYC)."]}